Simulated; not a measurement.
{"formula": "HfTiAg2", "space_group": "P4mm", "property": "orbital make-up of the electronic states", "method": {"name": "r²SCAN, with Löwdin's projections of the states", "program": "our DFT code", "known_error": "In our tests on 61 crystals, our DFT code and VASP agreed within 0.05 eV on a centre and 1 point on a share nine times in ten, but another choice of orbitals often changes a share by 10 to 60% of itself, and typically moves a centre by 0.1 eV, or by 0.3 for an early metal's d and 0.7 for a metal's p."}, "notes": ["Our DFT code projects the states on free atoms' orbitals, made orthogonal by Löwdin's method, and our own script averages over energy, so counts and shares are approximate.", "A shell's centre is the mean energy of the middle 80% of its filled states, over all its element's atoms, and its marks are the means around their 10% and 90% points. Its count includes its share of the bonds, so a formally empty shell has one too.", "Energies are from the Fermi level, and states are counted down to −12 eV, or −17 for Hf 5d and Ti 3d. A shell may have gaps between its marks, so its centre is a mean and needn't be a level. Weight in a distant band can pull a mark far out, and the centre too.", "Densities of states are of both spins, and are converged to about 5%, except beside narrow peaks and in dips. Those at the Fermi level are averaged over about 0.1 eV, so beside a steep edge they take in its tail.", "The rest of the states lies in shells that aren't named, such as most elements' outer s, or in no orbital, as between the atoms. Most metals' empty p shells aren't projected on, so their neighbours' counts and shares take in part of that weight.", "These states are calculated without spin–orbit coupling, which would split Hf 5d."], "caution": "The crystal's structure or ground state is in some doubt; see the notes after the results.", "values": {"filled_shells": {"Hf 5d": {"electrons_per_atom": 3.2, "centre_eV": -1.78, "lower_mark_eV": -5.2, "upper_mark_eV": -0.5}, "Ti 3d": {"electrons_per_atom": 2.9, "centre_eV": -1.29, "lower_mark_eV": -4.0, "upper_mark_eV": -0.3}, "Ag 4d": {"electrons_per_atom": 9.7, "centre_eV": -5.39, "lower_mark_eV": -6.4, "upper_mark_eV": -4.3}}, "states_at_the_fermi_level_per_eV_per_atom": 0.59, "mean_states_per_eV_per_atom_in_ranges_from_the_fermi_level": {"−1.5 to 0 eV": 0.83, "−0.3 to 0 eV": 0.59, "0 to 0.3 eV": 0.46, "0 to 1.5 eV": 0.83}, "shares_at_the_fermi_level_percent": {"Ti 3d": 38, "Hf 5d": 25, "Ag 4d": 3, "the rest": 34}, "states_at_the_fermi_level_per_eV_per_atom_of_its_element": {"Hf 5d": 0.59, "Ti 3d": 0.9, "Ag 4d": 0.033}}, "structure": {"cell": {"a": 3.36, "c": 6.436}, "sites": [["Hf", "1a", 0, 0, 0], ["Ti", "1b", 0.5, 0.5, 0.2709], ["Ag", "1a", 0, 0, 0.5018], ["Ag", "1b", 0.5, 0.5, 0.7425]], "relaxed_in": "r²SCAN", "starting_structure": "a calculated one from the Open Quantum Materials Database"}, "ground_state": {"method": "r²SCAN", "program": "our DFT code", "energy_above_hull_meV_per_atom": 17, "magnetic_order": "antiferromagnetic"}, "notes_on_the_results": {"notes": ["Within 1.5 eV of the Fermi level the density of states, per eV and atom and averaged over about 0.1 eV, is highest (1.58) at −1.15 eV. It stays above half of that from −1.53 to −0.93 eV, which reaches beyond those 1.5 eV. Within 1.5 eV of the Fermi level it is lowest (0.39) at +0.45 eV.", "The remaining notes are on the crystal's structure and ground state.", "Only some starts reach its moments, and DFT often gives such a metal moments that the real one lacks, so this one's may not be real."]}, "run_times": {"this_property": ["Our DFT code, r²SCAN single point with density of states (8 atoms, 8×8×8 k-mesh, 15×15×15 k-mesh for the density of states, spin-polarised): 56 s on 16 vCPUs (AMD EPYC)."]}}